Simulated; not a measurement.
{"molecule": "SbH2F", "what": "The cross section and rate for the ionisation of fluorodihydridoantimony by electrons, with its polarisability, in the gas", "formula": "H2FSb", "about": "Each species is calculated as one molecule in vacuum, in its lowest form found. Molecules are chosen to fill series, and some have never been made.", "series": ["The ions of MH2F, in the gas", "The ions of SbFX2, in the gas", "The ions of SbH2X, in the gas", "The ions of SbHₙF, in the gas", "The ions of SbH₃₋ₙFₙ, in the gas"], "method": {"structure": "The lowest form found of the neutral, a singlet, from starts that the learned potential OrbMol-v2 proposed. It was relaxed in ωB97X-D3(BJ), in PySCF.", "cross_section": "The binary-encounter-Bethe (BEB) model of Kim and Rudd (Phys. Rev. A 50, 3954), a formula with no fitted constant, on the binding and kinetic energies of Hartree–Fock orbitals from PySCF 2.15.1. Those are in def2-TZVP. The level with the largest share (92%) of the orbital that ωB97X-D3(BJ)'s ion lacks is moved to ωB97M-V's vertical ionisation energy, as is any that lies above that, and the others keep Hartree–Fock's energies, which are often too deep. The rates depend strongly on those levels, so they're rougher than the peak. It's the total over all the ions that a collision gives, but leaves out excitation followed by autoionisation. Orbitals of like energies are listed together. Atoms beyond Ne have that basis uncontracted, and SBKJC core potentials, after Huo and Kim (Chem. Phys. Lett. 319, 576). Ionisation from those cores is left out.", "on_G₀W₀'s_levels": "The same sum, on ωB97X-D3(BJ)'s orbitals in that basis, with their binding energies from PySCF's G₀W₀ (density-fitted, by analytic continuation), and with no level moved. Each estimates a band of the photoelectron spectrum, without spin–orbit coupling, though beyond about 20 eV a real band often breaks up into satellites. Levels that DFT puts deeper than 40 eV only keep DFT's energies, and are marked so. A level's make-up is Löwdin's, in the free atoms' orbitals.", "dipole_and_polarisability": "ωB97M-V without its VV10 term, in PySCF, with all electrons in x2c-TZVPPall and diffuse functions. The polarisability is the electronic part alone, from the dipole in small static fields."}, "checks_against_measurements": ["On 13 measured peak cross sections of main-group molecules (etchants, CO2 and halides of Si, Ga, Ge and Sn), BEB on Hartree–Fock's levels is off by a mean of 1.54 Å² (20.6%), and it misses the limits that were set beforehand (20% in values, 50% in their differences, and 85% of those with the right sign). Its mean signed error is -9.8%, and its largest is 3.71 Å². Its differences between related molecules are 38% off, and 10 of the 11 that are clearly not zero have the right sign. On those 13, BEB on G₀W₀'s levels is off by 22.7%, and misses the limits too. On 7 more (alcohols, oxides of nitrogen and C2H2), which are too few to judge, the two are off by 12.5% and 20.6%, or 16.1% and 19.5% with a rough value for SiMe4.", "The rates, and the cross sections away from the peak, aren't checked.", "On 240 measured photoelectron bands up to 20 eV, of 50 small closed-shell molecules with no metal (matched in order), G₀W₀ is off by a mean of 0.24 eV (1.6%) and at most 1.0 eV, which passes the limit of 3% that was set beforehand. On 58 measured first bands of closed shells, many with heavy atoms, G₀W₀ is off by a mean of 0.15 eV (1.3%) and at most 0.5 eV, which passes the limit of 3% that was set beforehand. Radicals' aren't checked.", "On 16 measured polarisabilities (of hydrides, halides, three metallocenes and OsO4), ωB97M-V is off by a mean of 0.31 Å³ (3.6%), which passes the limit of 6% that was set beforehand, as do its trends. It had no case like this one, so this counts as unchecked."], "vertical_ionisation_energy_eV": {"ωB97M-V": 10.3, "PBE0-D3(BJ)": 10.25, "r²SCAN-D4": 10.19, "B2GP-PLYP-D3(BJ)": 10.27, "CCSD(T)": 10.28}, "Hartree–Fock_orbitals_[binding_eV,kinetic_eV,electrons]": [[10.3, 16.0, 2, "moved to the ionisation energy"], [12.9, 18.9, 2], [16.1, 60.9, 2], [16.8, 75.7, 4], [21.0, 26.0, 2], [41.4, 103.3, 2], [714.1, 1013.4, 2]], "BEB_cross_section_Å²": {"12 eV": 0.303, "15 eV": 0.99, "20 eV": 2.25, "30 eV": 4.1, "50 eV": 5.47, "70 eV": 5.72, "100 eV": 5.54, "200 eV": 4.39, "500 eV": 2.6, "1000 eV": 1.58}, "its_peak": {"eV": 72, "Å²": 5.73}, "BEB_rate_coefficient_for_Maxwellian_electrons_m³_per_s": {"kT = 2 eV": {"value": 1.6e-16, "with_the_methods'_highest_and_lowest_ionisation_energies": [1.6e-16, 1.7e-16]}, "kT = 3 eV": {"value": 1.3e-15, "with_the_methods'_highest_and_lowest_ionisation_energies": [1.3e-15, 1.3e-15]}, "kT = 5 eV": {"value": 8.2e-15, "with_the_methods'_highest_and_lowest_ionisation_energies": [8.2e-15, 8.4e-15]}, "kT = 10 eV": {"value": 4.1e-14, "with_the_methods'_highest_and_lowest_ionisation_energies": [4.1e-14, 4.2e-14]}}, "on_G₀W₀'s_levels": {"G₀W₀_levels_[binding_eV,kinetic_eV,electrons,make-up]": [[10.4, 21.0, 2, "53% Sb 5p"], [12.4, 31.5, 2, "50% H 1s, 25% Sb 5p"], [14.4, 75.9, 2, "89% F 2p"], [14.8, 63.7, 4, "73% F 2p"], [19.2, 20.6, 2, "56% Sb 5s, 24% H 1s"], [35.4, 103.4, 2, "91% F 2s"], [672.5, 1012.9, 2, "100% F 1s", "DFT's"]], "BEB_cross_section_Å²": {"12 eV": 0.251, "15 eV": 0.926, "20 eV": 2.34, "30 eV": 4.33, "50 eV": 5.84, "70 eV": 6.15, "100 eV": 5.98, "200 eV": 4.78, "500 eV": 2.83, "1000 eV": 1.72}, "its_peak": {"eV": 74, "Å²": 6.15}, "BEB_rate_coefficient_for_Maxwellian_electrons_m³_per_s": {"kT = 2 eV": 1.5e-16, "kT = 3 eV": 1.3e-15, "kT = 5 eV": 8.4e-15, "kT = 10 eV": 4.3e-14}, "agreement": "Its first level, at 10.37 eV, is 1% above ωB97M-V's vertical ionisation energy without its spin–orbit shift. Its peak is 7% above that on Hartree–Fock's levels, and its rate at kT = 3 eV is 2% below theirs."}, "in_ωB97M-V": {"dipole_moment_D": 2.54, "mean_polarisability_Å³": 6.3}, "atoms_in_ωB97X-D3(BJ)_Å": "Sb 0.000 0.000 0.000; H 1.478 -0.750 -0.408; H 0.809 1.466 0.334; F 0.030 -0.606 1.824", "run_times": ["ωB97X-D3(BJ) relaxations of a neutral species, with its vibrations, and its single points in four functionals and with spin–orbit coupling, and its ions at that structure, its Hartree–Fock orbitals and its dipole in small fields, in PySCF (4 atoms): 202 s on 4 vCPUs (AMD EPYC).", "ωB97X-D3(BJ) single points of a neutral and its cation, with the neutral's Hartree–Fock orbitals and G0W0 levels, in PySCF (4 atoms): 13 s on 4 vCPUs (AMD EPYC)."]}